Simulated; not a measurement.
{"formula": "Y3MgCo", "space_group": "P-1", "property": "Bader charges", "method": {"name": "r²SCAN, with Bader's analysis of the density", "program": "our DFT code", "known_error": "In our tests on over 100 crystals, our DFT code's and VASP's mean charges of an element differed by 0.01 e in the median, and by about 0.3 e at most, in perchlorates, where our DFT code's match a calculation with all the electrons."}, "notes": ["Sites are numbered by element in the order of the structure's list, and are given only where an element's atoms differ by 0.05 e or more.", "A Bader charge is not an oxidation state: in a salt it's usually smaller, and in an alloy it also counts how the atoms share the space.", "Our own script averages the atoms' charges, and gives any maximum of the density on a bond between two like atoms of a non-metal or metalloid to those atoms.", "Electrons between the atoms, as in an electride, count as an atom's unless the density has a maximum there.", "The remaining notes are on the crystal's structure and ground state.", "r²SCAN puts the magnetic metals Cr, Fe and Co too low in energy beside many of their compounds, so one that has been made can seem unstable, most of all where that element is among its competing phases.", "r²SCAN can give a metal moments that are too large, or that the real one lacks, and can choose the wrong order."], "structure": {"cell": {"a": 5.574, "b": 6.37, "c": 8.663, "alpha": 71.44, "beta": 78.39, "gamma": 66.02}, "sites": [["Y", "2i", 0.0204, 0.1833, 0.1032], ["Y", "2i", 0.3668, 0.4673, 0.2272], ["Y", "2i", 0.3702, 0.163, 0.6901], ["Mg", "2i", 0.106, 0.7429, 0.5267], ["Co", "2i", 0.4615, 0.8429, 0.9859]], "relaxed_in": "r²SCAN", "starting_structure": "a calculated one from the Alexandria database"}, "values": {"mean_charges_e": {"Y": 1.11, "Mg": -1.13, "Co": -2.19}, "charges_of_unlike_sites_e": {"Y1": 1.19, "Y2": 1.03, "Y3": 1.1}, "mean_basin_volumes_Å3": {"Y": 22.6, "Mg": 35.4, "Co": 29.7}}, "ground_state": {"method": "r²SCAN", "program": "our DFT code", "energy_above_hull_meV_per_atom": 64, "magnetic_order": "antiferromagnetic"}, "run_times": {"this_property": ["Our DFT code, r²SCAN single point with Bader charges (20 atoms, 192 k-points, spin-polarised): 2.3 min on 16 vCPUs (AMD EPYC)."]}}